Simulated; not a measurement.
{"formula": "Ca3FeRhO6", "space_group": "R-3c", "property": "magnetocrystalline anisotropy and orbital moments", "method": {"name": "r²SCAN with spin–orbit coupling, in the projected form, by second variation", "program": "dft", "known_error": "On insulators with first-row d³ or high-spin d⁵ ions in our tests, it missed the measured anisotropy by up to 0.35 meV per magnetic atom. On eight of those in the DFT code, second variation missed by up to 0.13 meV, which was half of that crystal's measured value, and gave the wrong sign for one with a tiny anisotropy. r²SCAN has no unique form for spins that can tilt. On 60 random magnets with small cells, in the DFT code but with older PAW data and coarser k-meshes, the spin–orbit part in its multicollinear form, which we trust less, differed from the projected form's by a median of 21%, and had the other sign for 6. In the projected form, second variation came within 10% of self-consistent runs for 56 of the 58 of those that had both."}, "notes": ["These values belong to the calculated collinear order, which may well not be the real one, and another order would have others.", "None of the insulators with first-row d³ or high-spin d⁵ ions that we set against measurement had a measured anisotropy over 0.3 meV per magnetic atom. Where the calculated one was larger, PBE and r²SCAN have differed by as much as a factor of two or three.", "The anisotropy is for 0 K, and includes the dipolar energy. We haven't tested the orbital moments against measurements.", "The remaining notes are on the crystal's structure and ground state.", "In our tests on oxides, the gap in r²SCAN with a U missed measured ones by 0.5 eV on average, and was about as often too wide as too narrow.", "r²SCAN+U can choose the wrong magnetic order, or give one to a crystal that really has none."], "structure": {"cell": {"a": 9.145, "c": 10.782}, "sites": [["Ca", "18e", 0.3691, 0, 0.25], ["Fe", "6a", 0, 0, 0.25], ["Rh", "6b", 0, 0, 0], ["O", "36f", 0.0204, 0.1785, 0.3792]], "relaxed_in": "r²SCAN+U (U = 2.5 eV on Fe)", "starting_structure": "a measured one from the Crystallography Open Database"}, "values": {"anisotropy_constant_MJ_per_m3": 0.53, "anisotropy_energy_meV_per_magnetic_atom": 0.43, "easy_axis": "[0.06 0.03 1]", "hard_axis": "[1 0.50 −0.03]", "direction_is_clear_of_the_known_error": true, "orbital_moments_μB": {"spins along [0.06 0.03 1]": {"Fe": 0.018}, "spins along b": {"Fe": 0.013}}}, "ground_state": {"method": "r²SCAN+U", "program": "dft", "energy_above_hull_meV_per_atom": 10, "magnetic_order": "antiferromagnetic"}, "notes_on_the_results": {"notes": ["In the calculated order, spins are opposed in all of the Fe–Fe pairs at 5.39 Å and in 1/3 at 5.58 Å. The real crystal's pattern can be another.", "Spin–orbit coupling is added to the collinear state by second variation. In r²SCAN the spin moments within atomic spheres are Fe ±3.85, O ±0.12 μB. This calculation leaves out the U, so its moments and gap differ from the ground state's. Without spin–orbit coupling, and on a rough k-mesh, the gap is about 1.3 eV.", "The easiest direction is [0.06 0.03 1]. Spins along b cost 0.43 meV per magnetic atom more, and along [1 0.50 −0.03], the hardest, 0.45. The barrier between the first two is K = 0.53 MJ/m³. The order has less symmetry than the crystal, and this is for the domain whose spins are reversed by the shortest step along [1 2 −1] and kept by that along [211].", "In meV per magnetic atom, the energy along b less that along [0.06 0.03 1] is made of +0.45 from spin–orbit coupling in second variation and −0.02 from the dipolar fields between the atoms (without a sample's shape). Half the change in each element's spin–orbit energy is Ca +0.00, Fe +0.29, Rh +0.19, O +0.00. That splits what two elements cause together equally between them, and would add up to the first part if second order were exact.", "Orbital moments are means over a site's atoms, projected on orthogonalised (Löwdin) atomic orbitals, in second variation, and positive where parallel to the atom's spin.", "The dipolar part is summed over the spin density of the run without spin–orbit coupling. It leaves out each atom's field on itself, taking an atom to be all the points that lie nearest to it. With touching spheres as the atoms, it would be −0.03 meV per magnetic atom, in place of −0.02.", "In its projected form, r²SCAN sees the spin density only along the direction that is being tested, so a tilt of the spins away from that direction has no exchange field.", "The finest k-mesh has 192 points, with a smearing of 0.05 eV. The directions are compared by their free energies at that smearing. The PAW data and the cutoff, of 594 eV, are the defaults of the DFT code."]}, "run_times": {"this_property": ["r²SCAN single point (44 atoms, 24 k-points, spin-polarised): 70 s on 8 vCPUs (Intel Xeon).", "NumPy and SciPy, dipolar sum over the spin density: 68 s on 8 vCPUs (Intel Xeon).", "r²SCAN single point with force-theorem magnetic anisotropy, continued from the converged state, 2 runs (44 atoms, 24 k-points, spin-polarised): 4.5 min and 16 min (192-point k-mesh for the non-self-consistent bands) on 8 vCPUs (Intel Xeon).", "Together these used 3.1 vCPU-hours."]}}